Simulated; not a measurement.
{"property": "binding energies and charge levels of a defect pair", "host": "wurtzite GaN", "formula": "GaN", "space_group": "P6_3mc", "defect": "Be on a site of Ga next to F on a site of N", "symbol": "Be_Ga–F_N", "method": "The defects' values and the gaps are calculated by DFT, and not measured. The main ones are the hybrid HSE06's, with r²SCAN's beside them where those were obtained. The program is the DFT code, a plane-wave PAW code, at 420 eV, with one mean-value k-point in each supercell. In every functional the cell is held at r²SCAN's lattice, and the host's sites and the distances between them are r²SCAN's. At each charge r²SCAN relaxed many starts in the small cell (sites, bonds made or broken, spins and random moves), and the best of those in the main cell. HSE06 then relaxed the best few at the charges that might be stable, with further starts where a carrier might settle on one atom. Charged cells have Kumagai and Oba's correction (Phys. Rev. B 89, 195205), by our own code, with the static permittivity. Band edges are the perfect crystal's in the same functional, a hybrid's from a coarse mesh plus r²SCAN's change to a fine one, and they aren't shifted to the measured gap. As a check of the size, r²SCAN's lowest structures were relaxed again in the large cell. There is no spin–orbit coupling, dispersion term or vibrational energy. Each run's spin is collinear and fixed. Open shells with no net spin were tried only on dangling bonds in a covalent crystal, or where some moments had turned over by themselves. Holes on separate anions were mostly tried only with parallel spins, so their net spin is undecided.", "known_error": "Against 60 measured levels of pairs, most of them in Si and none a deep one in an oxide, this method's HSE06 missed by 0.09 eV on average and by at most 0.42, so close levels or spins may be in the wrong order, and 14 of the 60 came out metastable or at or beyond a band's edge. Against 18 measured binding energies HSE06 missed by 0.21 eV on average and by at most 0.74, nearly always binding too strongly. Other functionals' values weren't checked against measurements. Levels in wide-gap oxides and nitrides are probably less sure, since they move with the share of exact exchange. The large cell moved about 95% of r²SCAN's levels and bindings by 0.09 eV or less, though it tends to move a layered host's further. Searching 61 defects again, with three times the random moves, found a lower state in HSE06 for 5 of them, by 0.2 to 0.5 eV, and at 7 of 183 stable charges.", "definitions": "The two parts are nearest neighbours of their kinds of site, and an interstitial lies beside its partner or on an atom beside it. A binding energy is the separate parts' energy less the pair's, so it's positive where they attract. At a fixed charge the parts share it in the cheapest way that their counted states allow, which may leave a hole (h⁺) or an electron (e⁻) to the crystal. At a given Fermi level each has its own stable charge, and electrons come and go at that level. A neutral defect is the lowest of its neutral state and its charged ones with their carriers given to the crystal, at the band's edge or self-trapped. Each charge has the lowest sites, shape and spin that were found for it, so a level may join states on unlike sites. Levels are thermodynamic. Stable charges, structures and unlabelled values are HSE06's. A level at or just beyond an edge is of a localised state, and may lie inside the real gap, above all where HSE06's is too narrow. Another functional's values are for the same charges, from its own valence band, and may lie outside its own gap. They're left out where no such state was obtained in it, or its lowest isn't counted. A state isn't counted if a carrier has over 30% of its weight spread on the far half of the atoms, so shallow, hydrogen-like levels are missing, and such a donor or acceptor shows as charged across the gap. Nor is one in which the host breaks down at an extreme charge, by joining its anions with more holes than the parts bring or by further atoms leaving their sites, though most that have a milder charge's shape do count, as do most pairs with v_O at +2. Such states weren't searched in full. A state's energy is its cell's less the perfect cell's, with its electrons exchanged at the valence band's top and no reservoir for its atoms. Its nearest atoms are in Å from its middle. An atom's moment is the spin in its share of the cell, which can be a neighbour's dangling bond's. A small v is a vacancy.", "notes_with_values_in_HSE06_unless_they_name_another_method": [], "band_gap_eV": {"HSE06": 3.2, "r2SCAN": 2.35}, "binding_energies": {"at_fixed_charge": [{"reaction": "Be_Ga(-1) + F_N(+2) → Be_Ga–F_N(+1)", "binding_eV": {"HSE06": 1.79, "r2SCAN": 1.74, "r2SCAN_in_the_large_cell": 1.72}}, {"reaction": "Be_Ga(-1) + F_N(0) → Be_Ga–F_N(-1)", "binding_eV": {"HSE06": 1.01, "r2SCAN": 0.98, "r2SCAN_in_the_large_cell": 0.97}}], "by_fermi_level_in_HSE06": [{"fermi_level": "the valence band's top", "reaction": "Be_Ga(0) + F_N(+2) + e⁻ → Be_Ga–F_N(+1)", "binding_eV": {"HSE06": 1.39}}, {"fermi_level": "mid-gap", "reaction": "Be_Ga(-1) + F_N(+2) → Be_Ga–F_N(+1)", "binding_eV": {"HSE06": 1.79}}, {"fermi_level": "the conduction band's bottom", "reaction": "Be_Ga(-1) + F_N(0) → Be_Ga–F_N(-1)", "binding_eV": {"HSE06": 1.01}}], "between_neutral_defects_in_HSE06": {"binding_eV": {"HSE06": 3.55}, "with_their_carriers_in_the_crystal": ["Be_Ga–F_N(+1)"]}, "further_apart_in_r2SCAN": {"charge": 1, "about": "Some pairings beyond nearest neighbours, on the nearest pair's kinds of site, each relaxed once at its spin, with no search. A negative energy means that it's bound more strongly.", "pairings": [{"sites_apart_Å": 3.23, "energy_above_the_nearest_pair_eV": {"r2SCAN": 0.86}}, {"sites_apart_Å": 3.73, "energy_above_the_nearest_pair_eV": {"r2SCAN": 0.95}}, {"sites_apart_Å": 3.74, "energy_above_the_nearest_pair_eV": {"r2SCAN": 0.94}}, {"sites_apart_Å": 4.54, "energy_above_the_nearest_pair_eV": {"r2SCAN": 0.97}}, {"sites_apart_Å": 4.54, "energy_above_the_nearest_pair_eV": {"r2SCAN": 0.98}}]}}, "stable_charges_in_HSE06": [1, -1], "charge_transition_levels": [{"transition": "(+1/-1)", "above_valence_band_eV": {"HSE06": 3.07, "r2SCAN": 2.47, "r2SCAN_in_the_large_cell": 2.46}, "below_conduction_band_in_HSE06_eV": 0.12}], "levels_of_metastable_charges_between": [{"transition": "(0/-1)", "above_valence_band_eV": {"HSE06": 2.68, "r2SCAN": 2.12}, "below_conduction_band_in_HSE06_eV": 0.51}], "parts_alone": {"Be_Ga": {"stable_charges_in_HSE06": [0, -1], "charge_transition_levels": [{"transition": "(0/-1)", "above_valence_band_eV": {"HSE06": 0.41, "r2SCAN": -0.09}, "below_conduction_band_in_HSE06_eV": 2.79}]}, "F_N": {"stable_charges_in_HSE06": [2, 0], "charge_transition_levels": [{"transition": "(+2/0)", "above_valence_band_eV": {"HSE06": 2.68, "r2SCAN": 2.09, "r2SCAN_in_the_large_cell": 2.09}, "below_conduction_band_in_HSE06_eV": 0.51}], "levels_of_metastable_charges_between": [{"transition": "(+2/+1)", "above_valence_band_eV": {"HSE06": 2.89, "r2SCAN": 2.27, "r2SCAN_in_the_large_cell": 2.28}, "below_conduction_band_in_HSE06_eV": 0.31}, {"transition": "(+1/0)", "above_valence_band_eV": {"HSE06": 2.48, "r2SCAN": 1.91, "r2SCAN_in_the_large_cell": 1.91}, "below_conduction_band_in_HSE06_eV": 0.72}]}}, "states": [{"method": "HSE06", "charge": 1, "stable_for_fermi_levels_eV": [0.0, 3.07], "net_spin_μB": 0, "structure": "One Be lies 0.46 Å from a 4-fold site of Ga, with 3 N at 1.70 to 1.71 Å. One F lies on a 4-fold site of N, with 3 Ga at 2.10 to 2.16 Å and 1 Be at 2.61 Å. Those two atoms are 2.61 Å apart.", "energy_eV": {"HSE06": 3264.671}, "of_which_Kumagai_Oba_correction_eV": 0.064, "nearest_atoms": ["Be 0.00 -1.23 0.43", "F 0.00 1.23 -0.43", "N 1.47 -1.69 -0.30", "N -1.47 -1.69 -0.30", "N 0.00 -0.85 2.10", "Ga -1.77 2.07 0.33", "Ga 1.77 2.07 0.33", "Ga 0.00 1.04 -2.58"], "next_state_found": {"method": "HSE06", "higher_by_eV": {"HSE06": 0.04}, "net_spin_μB": 0, "structure": "One F lies on a 4-fold site of N, with 3 Ga at 2.11 to 2.12 Å and 1 Be at 2.61 Å. One Be lies 0.47 Å from a 4-fold site of Ga, with 3 N at 1.71 Å. Those two atoms are 2.62 Å apart."}}, {"method": "HSE06", "charge": 0, "stable_for_fermi_levels_eV": null, "net_spin_μB": 1, "structure": "One Be lies on a 4-fold site of Ga, with 1 F at 1.74 Å and 3 N at 1.75 to 1.79 Å. One F lies 0.59 Å from a 4-fold site of N, with 1 Be at 1.74 Å, 3 Ga at 2.05 to 2.44 Å and 1 N at 2.65 Å. Those two atoms are 1.74 Å apart. Its largest moments, in μB, are 0.23 on Ga, 0.20 on Ga and 0.14 on F.", "energy_eV": {"HSE06": 3268.135}, "of_which_Kumagai_Oba_correction_eV": 0}, {"method": "HSE06", "charge": -1, "stable_for_fermi_levels_eV": [3.07, 3.2], "net_spin_μB": 0, "structure": "One Be lies 0.31 Å from a 4-fold site of Ga, with 1 F at 1.62 Å and 3 N at 1.75 to 1.83 Å. One F lies 0.89 Å from a 4-fold site of N, with 1 Be at 1.62 Å, 3 Ga at 1.98 to 2.50 Å and 2 N at 2.52 to 2.53 Å. Those two atoms are 1.62 Å apart.", "energy_eV": {"HSE06": 3270.818}, "of_which_Kumagai_Oba_correction_eV": 0.251, "nearest_atoms": ["Be -0.57 0.33 0.47", "F 0.57 -0.33 -0.47", "N -1.91 -0.65 -0.11", "N -0.39 1.97 -0.11", "N -0.32 0.18 2.28", "Ga 1.23 -0.72 -2.29", "Ga 2.85 -0.09 0.52", "Ga 1.50 -2.43 0.52", "N -0.35 0.20 -2.83"], "next_state_found": {"method": "HSE06", "higher_by_eV": {"HSE06": 0.02}, "net_spin_μB": 0, "structure": "One F lies between the sites, with 1 Be at 1.61 Å, 1 Ga at 1.95 Å and 2 N at 2.46 to 2.50 Å. One Be lies 0.34 Å from a 4-fold site of Ga, with 1 F at 1.61 Å and 3 N at 1.77 to 1.81 Å. A 4-fold site of N is empty, 1.00 Å from the F and 2.27 Å from the Be. Those two atoms are 1.61 Å apart."}}], "search": {"charges_tried": [-3, -2, -1, 0, 1, 2, 3], "r2SCAN_relaxations_in_the_small_cell": 329, "r2SCAN_relaxations_in_the_main_cell": 36, "HSE06_relaxations": 10}, "host_crystal": {"lattice": "relaxed in r²SCAN", "primitive_cell_Å": ["3.1830 0.0000 0.0000", "-1.5915 2.7566 0.0000", "0.0000 0.0000 5.1833"], "atoms_Å": ["Ga 0.0000 1.8377 0.0001", "Ga 1.5915 0.9189 2.5917", "N 0.0000 1.8377 1.9530", "N 1.5915 0.9189 4.5447"], "static_permittivity_in_r2SCAN_xx_yy_zz": [9.6, 9.6, 10.6], "supercells": {"small": {"atoms": 72, "nearest_image_Å": 9.9}, "main": {"atoms": 156, "nearest_image_Å": 12.6, "matrix": [[3, -1, 1], [-2, -3, 2], [1, -2, -2]], "k_point": [0.23, 0.27, 0.25]}, "large": {"atoms": 312, "nearest_image_Å": 16.4}}}, "run_times": ["search of many r²SCAN relaxations, four at a time, in the small cell, 11 runs (72 atoms): 633 to 1,315 s each on 16 vCPUs (AMD EPYC).", "r²SCAN relaxation, in the main cell, 42 runs: 48 to 372 s each on 8 vCPUs (AMD EPYC, Intel Xeon).", "HSE06 band edges, in the primitive cell (4 atoms): 11 s on 32 vCPUs (AMD EPYC).", "r²SCAN band edges, in the primitive cell, 2 runs (4 atoms): 6 to 9 s each on 32 vCPUs (AMD EPYC).", "HSE06 relaxation, in the main cell, 11 runs: 6 to 15 s each on one H100.", "r²SCAN relaxation, in the large cell: 58 s on 32 vCPUs (AMD EPYC).", "r²SCAN relaxation, in the large cell, 2 runs: 6 to 7 s each on one H100."]}